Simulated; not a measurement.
{"title": "H₂O(g) + H* → OH* + H₂(g), at a surface Ga atom on H-covered GaN(0001)", "sort": "exchange with a surface group", "process": "epitaxy on GaN from the vapour, or its doping, pretreatment or contamination", "equation": "H₂O(g) + H* → OH* + H₂(g)", "surface": "H-covered GaN(0001): the face that ends in Ga. Three top atoms in four bear H. The site is two neighbouring top atoms (Ga and Ga), which each bear H. The step takes place at the first of those two atoms. In the equation, * marks a group on the surface.", "molecules": ["water"], "series": [{"series": "exchange with a surface group, as the reaction changes (crystal: GaN; face: (0001); cover of the other sites: H; other atom's group: H; at a surface Ga atom, with one top atom in four uncovered)", "what_changes": "the reaction", "here": "H₂O(g) + H* → OH* + H₂(g)"}, {"series": "exchange with a surface group, as the crystal changes (reaction: H₂O(g) + H* → OH* + H₂(g); face: (0001); cover of the other sites: H; other atom's group: H)", "what_changes": "the crystal", "here": "GaN, at a surface Ga atom, with one top atom in four uncovered"}], "method": {"slab": "The slab has 8 atomic layers, and was built at the bulk's r²SCAN+rVV10 lattice constants. Its lowest two layers are held, as is the underside's ending of H on three dangling bonds in four and BF₃ on the fourth. The top's reconstruction and cover were chosen, and weren't tested against others. For this record DFT relaxed all but the 45 held atoms of the slab's 126 (Ga₄₈B₃N₄₈H₁₈F₉), in a periodic cell of 11.01 by 11.01 Å at 120° (1.05 nm²) that is 25 Å high.", "dft": "Plane-wave PAW DFT in our DFT code, with a cutoff of 570 eV (around which the plane waves fade out), a 2×2 mesh of k-points shifted from Γ by 0.5 and 0.5 of a step, Gaussian smearing of 0.02 eV and a dipole correction. Each gas is one molecule in a box, at the same cutoff. Structures were converged on r²SCAN+rVV10's own forces, to 0.03 eV/Å unless a doubt says otherwise, by our optimiser, in which a learned potential only chooses the next point. Each energy is then a single point with a search for lower electronic states, magnetic ones included. The values in HSE06-D3(BJ), rev-vdW-DF2, RPBE and ωB97M-V are such single points on r²SCAN+rVV10's structures, and not those methods' own minima or saddles. RPBE has no dispersion term, so can put a state that dispersion binds, as it does a large adsorbed molecule, far too high.", "search": "Paths were searched with the potential PET-MAD (PET-MAD-S 1.6, learned from r²SCAN without spin), with D3(BJ) added. From 1 choice of reacting atoms it relaxed 112 poses with the bonds half made, tried to climb from 16 of them to saddles, and drove the bonds from 10 other starts, and found 10 paths, repeats included. 2 of the lowest paths were then tried in DFT. The record gives one that runs downhill from the gas if there is one, and otherwise the lowest, preferring those without side reactions. Each saddle has a negative curvature in DFT, and was followed down on both sides. A lower path, or another reaction altogether, may exist. Any barrier between the gas and the path's start wasn't searched for in DFT.", "zero_point_terms": "They are harmonic, from the vibrations of 8 atoms at and around the reacting bonds, with all the others held. Each is for r²SCAN+rVV10's own states, and needn't suit a method whose value is between others.", "warnings": "The optimiser's points go through the program's interface for dynamics, which can warn of a trajectory's energy whenever the search jumps to an unrelated structure. A real change of electronic state at a given structure shows against its single point, and is then listed as a doubt."}, "known_errors": ["This sort of step hasn't been checked against measurements. Where 17 of our saddles' energies from the gas were set against experiments, mostly for small molecules on silicon and metals, r²SCAN+rVV10 was off by 0.38 eV on average (70% of their mean size), and too low in 16. On the same structures the error was 0.30 eV (55%) in rev-vdW-DF2, 0.28 eV (51%) in RPBE.", "In 94 random steps of this kind, a second search with two to four times the tries found a path more than 0.1 eV lower, or one with no barrier, in 6, where barriers averaged 1.0 eV. Six slower ones hadn't ended, and neither search can find a mechanism that wasn't among its routes.", "On our structures, mostly of non-metals, VASP's single points repeated 133 of r²SCAN+rVV10's barriers to 0.008 eV on average (1% of their mean size), and 159 reaction energies to 0.012 eV (1%). A finer k-mesh moved such values by under 0.01 eV on average (under 1%), and by 0.17 eV at most.", "Energies are electronic ones, extrapolated to no smearing, with no zero-point, thermal or entropy terms and no spin–orbit coupling. They hold for this slab and coverage, and the slab's size wasn't varied for this case."], "doubts": ["Some of these results are doubtful; see the notes after them."], "reacting_bonds": {"site_and_mechanism": "the molecule's H atom bonds to the surface group's H atom, and the rest of the molecule stays on the surface", "bonds_to_form": ["H128–H125"], "bonds_to_break": ["O127–H128", "Ga6–H125"], "pairs_that_the_search_drew_together": ["O127–Ga6"]}, "outcome": "One saddle was found on the path.", "values": [{"quantity": "barrier, for a part of the step", "definition": "The energy of the saddle less that of the path's start.", "eV": {"r²SCAN+rVV10": 0.96, "HSE06-D3(BJ)": 1.04, "rev-vdW-DF2": 0.83, "RPBE": 0.79, "ωB97M-V": 1.0}, "agreement": "The slab's 4 methods with dispersion span 0.21 eV, or 22% of r²SCAN+rVV10's value.", "zero_point_term_to_add_eV": {"r²SCAN+rVV10": -0.16}}, {"quantity": "saddle's energy from the gas, for a part of the step", "definition": "The energy of the saddle less that of the reactants apart. It's negative where the saddle lies below the gas's level.", "eV": {"r²SCAN+rVV10": -0.45, "HSE06-D3(BJ)": -0.3, "rev-vdW-DF2": -0.35, "RPBE": 0.09, "ωB97M-V": -0.4}, "agreement": "The slab's 4 methods with dispersion agree on the sign, and span 0.15 eV, or 33% of r²SCAN+rVV10's value. RPBE, without dispersion, has the opposite sign to r²SCAN+rVV10.", "zero_point_term_to_add_eV": {"r²SCAN+rVV10": -0.05}}, {"quantity": "reverse barrier, for a part of the step", "definition": "The energy of the saddle less that of the path's end.", "eV": {"r²SCAN+rVV10": 0.23, "HSE06-D3(BJ)": 0.23, "rev-vdW-DF2": 0.19, "RPBE": 0.15, "ωB97M-V": 0.22}, "agreement": "The slab's 4 methods with dispersion span 0.04 eV, or 17% of r²SCAN+rVV10's value.", "zero_point_term_to_add_eV": {"r²SCAN+rVV10": -0.03}}, {"quantity": "adsorption energy", "definition": "The energy of the path's start less that of the reactants apart. It's negative where the gas binds, before it reacts. Only places near the reacting sites were searched.", "eV": {"r²SCAN+rVV10": -1.41, "HSE06-D3(BJ)": -1.34, "rev-vdW-DF2": -1.18, "RPBE": -0.7, "ωB97M-V": -1.4}, "agreement": "The slab's 4 methods with dispersion agree on the sign, and span 0.23 eV, or 16% of r²SCAN+rVV10's value. RPBE, without dispersion, has the same sign as r²SCAN+rVV10.", "zero_point_term_to_add_eV": {"r²SCAN+rVV10": 0.11}}, {"quantity": "reaction energy", "definition": "The energy of the products apart less that of the reactants apart. It's negative where the step releases energy. The surface after was relaxed from this path's end, and may not be in its lowest form.", "eV": {"r²SCAN+rVV10": -0.45, "HSE06-D3(BJ)": -0.29, "rev-vdW-DF2": -0.38, "RPBE": -0.09, "ωB97M-V": -0.37}, "agreement": "The slab's 4 methods with dispersion agree on the sign, and span 0.16 eV, or 36% of r²SCAN+rVV10's value. RPBE, without dispersion, has the same sign as r²SCAN+rVV10.", "zero_point_term_to_add_eV": {"r²SCAN+rVV10": -0.12}}, {"quantity": "reaction energy before anything leaves", "definition": "The energy of the path's end less that of the reactants apart.", "eV": {"r²SCAN+rVV10": -0.67, "HSE06-D3(BJ)": -0.53, "rev-vdW-DF2": -0.54, "RPBE": -0.06, "ωB97M-V": -0.62}, "agreement": "The slab's 4 methods with dispersion agree on the sign, and span 0.14 eV, or 21% of r²SCAN+rVV10's value. RPBE, without dispersion, has the same sign as r²SCAN+rVV10.", "zero_point_term_to_add_eV": {"r²SCAN+rVV10": -0.03}}, {"quantity": "desorption energy of what leaves", "definition": "The energy of the products apart less that of the path's end. It includes the surface's relaxation afterwards, and no barrier to it was searched for.", "eV": {"r²SCAN+rVV10": 0.23, "HSE06-D3(BJ)": 0.24, "rev-vdW-DF2": 0.16, "RPBE": -0.03, "ωB97M-V": 0.25}, "agreement": "The slab's 4 methods with dispersion agree on the sign, and span 0.09 eV, or 39% of r²SCAN+rVV10's value.", "zero_point_term_to_add_eV": {"r²SCAN+rVV10": -0.09}}], "notes": ["Where two minima follow each other on the path, the saddle between them wasn't located. They can differ in conformation or in bonding.", "No rate is given, since the barrier or the vibrations that were calculated don't support one."], "states": {"about": "All of these are r²SCAN+rVV10's, unless a key names another method. An atom's number is its place in the cell, and a bonded neighbour is any atom within about 1.3 times the sum of the covalent radii, which at a saddle can be a mere contact. Energies count from the surface before the step, with any arriving gas far away. An imaginary wavenumber is from DFT's curvature along a direction that the optimiser's model gave, so its size is a lower limit. Stiff vibrations are the harmonic ones above 1300 cm⁻¹, of the atoms around the reacting bonds alone. A slab's gap and edges are those of the whole thin slab at its k-points, surface states and underside included, so they aren't the material's own. Those points omit Γ, so they can overstate even the slab's gap, and serve only to compare states. Where a molecule has no bound empty level, its LUMO is a state of its box. The dipole is the whole cell's, and is positive where its positive end is on top.", "in_order": [{"state": "the surface before the step", "is": "a minimum", "lengths_Å": {"Ga6–H125": 1.55}, "stiff_vibrations_per_cm": [1991], "bonded_neighbours_Å": {"Ga6": "H125 1.55, N17 1.96, N16 1.98, N20 1.98", "H125": "Ga6 1.55"}, "bader_charges_e": {"Ga6": 1.49, "H125": -0.37}, "gap_eV": {"r²SCAN+rVV10": 3.24, "HSE06-D3(BJ)": 4.14}, "band_edges_from_the_vacuum_eV": {"r²SCAN+rVV10": {"highest_filled": -7.14, "lowest_empty": -3.9}, "HSE06-D3(BJ)": {"highest_filled": -7.67, "lowest_empty": -3.53}}, "dipole_e_Å": 0.63}, {"state": "the arriving gas", "is": "a molecule of H₂O", "lengths_Å": {"O127–H128": 0.96}, "stiff_vibrations_per_cm": [1642, 3812, 3915], "bonded_neighbours_Å": {"O127": "H128 0.96, H129 0.96", "H128": "O127 0.96"}, "bader_charges_e": {"O127": -1.14, "H128": 0.57}, "homo_lumo_gap_eV": {"r²SCAN+rVV10": 7.22, "HSE06-D3(BJ)": 7.97}}, {"state": "the path's start", "is": "a minimum", "energy_eV": -1.41, "lengths_Å": {"H128–H125": 1.98, "O127–H128": 0.98, "Ga6–H125": 1.57, "O127–Ga6": 3.46}, "stiff_vibrations_per_cm": [1613, 1864, 3556, 3680], "bonded_neighbours_Å": {"Ga6": "H125 1.57, N17 1.95, N16 1.97, N20 1.97", "H125": "Ga6 1.57", "O127": "H129 0.97, H128 0.98, Ga1 2.04", "H128": "O127 0.98"}, "bader_charges_e": {"Ga6": 1.51, "H125": -0.42, "O127": -1.21, "H128": 0.63, "sum over the atoms from the gas": 0.05}, "gap_eV": {"r²SCAN+rVV10": 3.29, "HSE06-D3(BJ)": 4.19}, "dipole_e_Å": 0.94, "other_bonds_since_the_reactants": "Ga1–O127 formed"}, {"state": "intermediate 1", "is": "a minimum", "energy_eV": -0.68, "lengths_Å": {"H128–H125": 0.78, "O127–H128": 1.93, "Ga6–H125": 2.02, "O127–Ga6": 3.32}, "other_bonds_since_the_reactants": "Ga1–O127 formed"}, {"state": "the saddle", "is": "a saddle", "energy_eV": -0.45, "lengths_Å": {"H128–H125": 0.75, "O127–H128": 2.36, "Ga6–H125": 2.56, "O127–Ga6": 2.47}, "angles_deg": {"O127–H128–H125": 143, "Ga6–H125–H128": 74}, "imaginary_wavenumber_per_cm": 136, "stiff_vibrations_per_cm": [3790, 4277], "bonded_neighbours_Å": {"Ga6": "N16 1.88, N17 1.89, N20 1.95", "H125": "H128 0.75", "O127": "H129 0.96, Ga1 1.88", "H128": "H125 0.75"}, "bader_charges_e": {"Ga6": 1.67, "H125": -0.03, "O127": -1.25, "H128": 0.03}, "gap_eV": {"r²SCAN+rVV10": 3.25, "HSE06-D3(BJ)": 4.15}, "dipole_e_Å": 0.82, "other_bonds_since_the_reactants": "Ga1–O127 formed"}, {"state": "the path's end", "is": "a minimum", "energy_eV": -0.67, "lengths_Å": {"H128–H125": 0.76, "O127–H128": 4.98, "Ga6–H125": 4.06, "O127–Ga6": 2.03}, "stiff_vibrations_per_cm": [3750, 4214], "bonded_neighbours_Å": {"Ga6": "N16 1.91, N17 1.92, N20 1.97, O127 2.03", "H125": "H128 0.76", "O127": "H129 0.97, Ga6 2.03, Ga1 2.05", "H128": "H125 0.76"}, "bader_charges_e": {"Ga6": 1.71, "H125": 0.01, "O127": -1.26, "H128": 0.01}, "gap_eV": {"r²SCAN+rVV10": 3.27, "HSE06-D3(BJ)": 4.17}, "dipole_e_Å": 0.91, "other_bonds_since_the_reactants": "Ga1–O127 formed"}, {"state": "the surface after the step", "is": "a minimum", "lengths_Å": {"O127–Ga6": 2.02}, "stiff_vibrations_per_cm": [3753], "bonded_neighbours_Å": {"Ga6": "N16 1.91, N17 1.92, N20 1.98, O127 2.02", "O127": "H129 0.97, Ga6 2.02, Ga1 2.05"}, "bader_charges_e": {"Ga6": 1.71, "O127": -1.25}, "gap_eV": {"r²SCAN+rVV10": 3.22, "HSE06-D3(BJ)": 4.11}, "band_edges_from_the_vacuum_eV": {"r²SCAN+rVV10": {"highest_filled": -6.84, "lowest_empty": -3.62}, "HSE06-D3(BJ)": {"highest_filled": -7.36, "lowest_empty": -3.25}}, "dipole_e_Å": 0.82, "other_bonds_since_the_reactants": "Ga1–O127 formed"}, {"state": "the leaving gas", "is": "a molecule of H₂", "lengths_Å": {"H128–H125": 0.74}, "stiff_vibrations_per_cm": [4430], "bonded_neighbours_Å": {"H125": "H128 0.74", "H128": "H125 0.74"}, "bader_charges_e": {"H125": 0.0, "H128": 0.0}, "homo_lumo_gap_eV": {"r²SCAN+rVV10": 10.91, "HSE06-D3(BJ)": 11.49}}]}, "structures": {"about": "Positions in Å of the reacting groups and the atoms that hold them, with the vacuum along +z. The slab is periodic in its plane, so two bonded atoms may be printed a cell apart. The minima and saddles are r²SCAN+rVV10's.", "the path's start": "Ga1 3.67 0.00 16.22; Ga6 3.65 3.16 16.47; N16 4.60 1.60 15.74; N17 1.83 3.18 15.76; N20 4.59 4.74 15.78; H125 3.66 3.06 18.04; O127 3.56 0.19 18.25; H128 3.65 1.13 18.49; H129 2.69 -0.10 18.58", "the saddle": "Ga1 3.65 0.09 16.35; Ga6 3.65 3.04 16.26; N16 4.68 1.59 15.64; N17 1.82 3.16 15.79; N20 4.57 4.71 15.82; H125 3.59 4.10 18.58; O127 3.50 1.19 17.88; H128 3.81 3.39 18.68; H129 2.81 0.99 18.52", "the path's end": "Ga1 3.65 0.15 16.31; Ga6 3.64 3.00 16.31; N16 4.70 1.59 15.59; N17 1.81 3.16 15.76; N20 4.56 4.69 15.86; H125 3.24 6.46 18.40; O127 3.49 1.59 17.76; H128 4.00 6.50 18.40; H129 2.78 1.59 18.42"}, "notes_on_the_results": {"doubts": ["Ga6–H125 and O127–H128 parted between the path's start and intermediate 1, where no saddle was located, so the saddles given are those of other parts of the step.", "Intermediate 1 lies 0.73 eV above the path's start. No path up to it was converged, so a higher saddle may lie there."]}, "run_times": ["relaxations with the learned potential PET-MAD and D3(BJ) (126 atoms): 36 s on 8 vCPUs (AMD EPYC).", "search for the step's paths with the learned potential PET-MAD and D3(BJ) (129 atoms): 1,807 s on 16 vCPUs (Intel Xeon).", "r²SCAN+rVV10 relaxation in our DFT code, with the learned potential PET-MAD choosing the steps, 3 runs (126 to 129 atoms): 59 to 200 s each on 16 vCPUs (AMD EPYC, AMD EPYC 9755, Intel Xeon).", "r²SCAN+rVV10 single point in our DFT code, with a search for lower electronic states, 7 runs (126 to 129 atoms): 104 to 562 s each on 16 vCPUs (AMD EPYC, Intel Xeon).", "r²SCAN+rVV10 relaxation of a molecule in our DFT code, with the learned potential PET-MAD choosing the steps, 2 runs (2 to 3 atoms): 19 to 20 s each on 8 vCPUs (AMD EPYC, Intel Xeon).", "r²SCAN+rVV10 single point of a molecule in our DFT code, with a search for lower electronic states, 2 runs (2 to 3 atoms): 17 to 36 s each on 8 vCPUs (AMD EPYC, Intel Xeon).", "r²SCAN+rVV10 search for saddles and their ends in our DFT code, with the learned potential PET-MAD choosing the steps (129 atoms): 1,743 s on 16 vCPUs (AMD EPYC 9755).", "rev-vdW-DF2 single point of a molecule in our DFT code, with a search for lower electronic states, 2 runs (2 to 3 atoms): 19 s each on 8 vCPUs (AMD EPYC, Intel Xeon).", "RPBE single point of a molecule in our DFT code, with a search for lower electronic states, 2 runs (2 to 3 atoms): 9 to 12 s each on 8 vCPUs (AMD EPYC, Intel Xeon).", "HSE06-D3(BJ) single point of a molecule in our DFT code, with a search for lower electronic states, 2 runs (2 to 3 atoms): 14 to 17 s each on 8 vCPUs (AMD EPYC, Intel Xeon).", "ωB97M-V single point of a molecule in our DFT code, with a search for lower electronic states, 2 runs (2 to 3 atoms): 63 s each on 8 vCPUs (Intel Xeon).", "rev-vdW-DF2 single point in our DFT code, with a search for lower electronic states (126 atoms): 79 s on 16 vCPUs (AMD EPYC).", "RPBE single point in our DFT code, with a search for lower electronic states (126 atoms): 68 s on 16 vCPUs (AMD EPYC).", "HSE06-D3(BJ) single point in our DFT code, with a search for lower electronic states (126 atoms): 36 s on one H200.", "ωB97M-V single point in our DFT code, with a search for lower electronic states (126 atoms): 62 s on one H200.", "rev-vdW-DF2 single points on 4 structures in our DFT code, with a search for lower electronic states (129 atoms): 457 s on 16 vCPUs (Intel Xeon).", "RPBE single points on 4 structures in our DFT code, with a search for lower electronic states (129 atoms): 551 s on 16 vCPUs (Intel Xeon).", "HSE06-D3(BJ) single points on 4 structures in our DFT code, with a search for lower electronic states (129 atoms): 2,863 s on 16 vCPUs (AMD EPYC 9R45).", "ωB97M-V single points on 4 structures in our DFT code, with a search for lower electronic states (129 atoms): 14,671 s on 16 vCPUs (Intel Xeon 6975P-C).", "r²SCAN+rVV10 force constants by finite differences in our DFT code, 5 runs (126 to 129 atoms): 464 to 1,850 s each on 16 vCPUs (AMD EPYC, Intel Xeon).", "r²SCAN+rVV10 force constants by finite differences in our DFT code, 2 runs (2 to 3 atoms): 47 to 49 s each on 8 vCPUs (AMD EPYC, Intel Xeon)."]}